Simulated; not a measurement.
{"formula": "TiCo3", "space_group": "R-3m", "property": "orbital make-up of the electronic states", "method": {"name": "r²SCAN, with Löwdin's projections of the states", "program": "our DFT code", "known_error": "In our tests on 61 crystals, our DFT code and VASP agreed within 0.05 eV on a centre and 1 point on a share nine times in ten, but another choice of orbitals often changes a share by 10 to 60% of itself, and typically moves a centre by 0.1 eV, or by 0.3 for an early metal's d and 0.7 for a metal's p."}, "notes": ["Our DFT code projects the states on free atoms' orbitals, made orthogonal by Löwdin's method, and our own script averages over energy, so counts and shares are approximate.", "A shell's centre is the mean energy of the middle 80% of its filled states, over all its element's atoms, and its marks are the means around their 10% and 90% points. Its count includes its share of the bonds, so a formally empty shell has one too.", "Energies are from the Fermi level, and states are counted down to −12 eV, or −17 for Ti 3d. A shell may have gaps between its marks, so its centre is a mean and needn't be a level. Weight in a distant band can pull a mark far out, and the centre too.", "Densities of states are of both spins, and are converged to about 5%, except beside narrow peaks and in dips. Those at the Fermi level are averaged over about 0.1 eV, so beside a steep edge they take in its tail.", "The rest of the states lies in shells that aren't named, such as most elements' outer s, or in no orbital, as between the atoms. Most metals' empty p shells aren't projected on, so their neighbours' counts and shares take in part of that weight.", "The remaining notes are on the crystal's structure and ground state.", "r²SCAN puts the magnetic metals Cr, Fe and Co too low in energy beside many of their compounds, so one that has been made can seem unstable, most of all where that element is among its competing phases.", "r²SCAN can give a metal moments that are too large, or that the real one lacks, and can choose the wrong order."], "caution": "The crystal's structure or ground state is in some doubt; see the notes after the results.", "structure": {"cell": {"a": 5.068, "c": 18.799}, "sites": [["Ti", "3a", 0, 0, 0], ["Ti", "6c", 0, 0, 0.2182], ["Co", "9e", 0.5, 0, 0], ["Co", "18h", 0.1607, 0.8393, 0.5574]], "relaxed_in": "r²SCAN", "starting_structure": "a calculated one from the Alexandria database"}, "values": {"filled_shells": {"Ti 3d": {"electrons_per_atom": 3.0, "centre_eV": -2.46, "lower_mark_eV": -4.5, "upper_mark_eV": -0.5}, "Co 3d": {"electrons_per_atom": 7.8, "centre_eV": -2.33, "lower_mark_eV": -4.1, "upper_mark_eV": -0.7}}, "states_at_the_fermi_level_per_eV_per_atom": 0.8, "mean_states_per_eV_per_atom_in_ranges_from_the_fermi_level": {"−1.5 to 0 eV": 1.34, "−0.3 to 0 eV": 0.94, "0 to 0.3 eV": 0.82, "0 to 1.5 eV": 0.87}, "shares_at_the_fermi_level_percent": {"Co 3d": 74, "Ti 3d": 13, "the rest": 13}, "states_at_the_fermi_level_per_eV_per_atom_of_its_element": {"Ti 3d": 0.42, "Co 3d": 0.78}}, "ground_state": {"method": "r²SCAN", "program": "our DFT code", "energy_above_hull_meV_per_atom": 66, "magnetic_order": "ferrimagnetic"}, "notes_on_the_results": {"notes": ["Within 1.5 eV of the Fermi level the density of states, per eV and atom and averaged over about 0.1 eV, is highest (1.77) at the lower end of that range. Within 1.5 eV of the Fermi level it is lowest (0.63) at +0.75 eV.", "The remaining notes are on the crystal's structure and ground state.", "Another structure of this formula, a measured one (COD 1523987) in space group Pm-3m, lies 22 meV per atom below the crystal."]}, "run_times": {"this_property": ["Our DFT code, r²SCAN single point with density of states (12 atoms, 8×8×8 k-mesh, 15×15×15 k-mesh for the density of states, spin-polarised): 91 s on 16 vCPUs (Intel Xeon)."]}}